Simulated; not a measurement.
{"formula": "Cu2CdGeTe2S2", "space_group": "C2", "property": "phonon spectrum", "method": {"name": "harmonic phonons by finite displacements in r²SCAN", "program": "The DFT code for the forces and phonopy 4.13 for the dynamical matrices, with our own scripts for the force constants, their interpolation and the sums", "known_error": "In our tests of r²SCAN on insulators without moments, the highest optical frequency at Γ, without any longitudinal shift, was typically 1.3% from the measured one (91 crystals) and the entropy at 298 K 1.2% (62), with nine in ten within about 6 and 4%, but one soft polar mode was 30% too low. Those tests had phonopy's usual interpolation, and not this one, which hasn't been tested against measurement. It's least sure for the softest sound waves, which it can make too stiff or too soft, and so for the displacements, above all in layers, chains or molecules."}, "notes": ["The force constants are from frozen waves at 6 distinct wavevectors, on a superlattice that is at least 11 Å across.", "The LO–TO splitting is from Born charges and ε∞ found by perturbation theory with r²SCAN.", "The optical frequencies at Γ are without the shift of the longitudinal modes.", "The sums over the modes are given whether or not the crystal survives to each temperature, and leave out anharmonicity and thermal expansion.", "An instability between the calculated wavevectors could be missed, as could a weak one to a uniform strain.", "The Debye temperature is that of a Debye spectrum with the same mean frequency, and can lie far from the usual one, which rests on the sound waves.", "Wavevectors q are in the reciprocal axes of the conventional cell.", "The values leave out spin–orbit coupling.", "The remaining notes are on the crystal's structure and ground state.", "r²SCAN puts Cu's and Ag's filled d levels too high, so such a compound's gap is typically 0.6 to 1.1 eV too narrow, and can close."], "structure": {"cell": {"a": 12.505, "b": 5.831, "c": 5.839, "beta": 116.08}, "sites": [["Cu", "4c", 0.2502, 0, 0.3031], ["Cd", "2a", 0, 0.479, 0], ["Ge", "2b", 0, 0.0397, 0.5], ["Te", "4c", 0.142, 0.7794, 0.8721], ["S", "4c", 0.1306, 0.2427, 0.3984]], "relaxed_in": "r²SCAN", "starting_structure": "a calculated one from the Open Quantum Materials Database"}, "values": {"has_imaginary_modes": false, "highest_frequency_cm-1": 345, "optical_frequencies_at_gamma_cm-1": [53, 53, 73, 73, 91, 93, 121, 135, 143, 144, 151, 152, 173, 187, 229, 253, 265, 268, 274, 312, 333], "highest_longitudinal_frequency_at_gamma_cm-1": 345, "frequencies_at_zone_boundary_cm-1": {"q = (1/2, 1/2, 1/2)": [42, 45, 47, 51, 53, 61, 77, 84, 118, 123, 130, 141, 148, 151, 155, 158, 194, 230, 258, 265, 271, 273, 317, 337], "q = (1, 0, 0)": [44, 47, 50, 52, 64, 70, 74, 77, 109, 112, 136, 139, 146, 147, 158, 160, 194, 227, 262, 267, 268, 275, 318, 343], "q = (1, 0, 1/2)": [44, 46, 58, 67, 68, 72, 82, 84, 114, 117, 126, 138, 143, 145, 149, 164, 189, 227, 264, 264, 265, 278, 324, 339], "q = (1/2, 1/2, 0)": [45, 51, 60, 62, 63, 76, 83, 90, 107, 114, 120, 142, 142, 149, 155, 161, 190, 225, 263, 264, 271, 274, 323, 336], "q = (0, 0, 1/2)": [46, 50, 59, 60, 69, 75, 87, 88, 104, 110, 125, 134, 141, 146, 159, 172, 189, 221, 257, 267, 276, 281, 316, 334]}, "dispersion_cm-1": {"(ζ, 0, 0)": {"ζ = 0": [0, 0, 0, 53, 53, 73, 73, 92, 93, 122, 135, 144, 145, 152, 152, 174, 187, 229, 253, 265, 274, 276, 312, 339], "ζ = 1/4*": [17, 17, 28, 52, 53, 72, 72, 90, 92, 122, 136, 143, 145, 151, 154, 171, 188, 229, 254, 264, 274, 276, 313, 339], "ζ = 1/2*": [32, 32, 49, 51, 57, 70, 71, 86, 91, 123, 138, 143, 144, 149, 156, 166, 191, 228, 258, 263, 272, 276, 315, 341], "ζ = 3/4*": [41, 43, 50, 51, 65, 69, 73, 81, 96, 120, 137, 141, 145, 148, 157, 161, 193, 227, 261, 264, 270, 275, 317, 342], "ζ = 1": [44, 47, 50, 52, 64, 70, 74, 77, 109, 112, 136, 139, 146, 147, 158, 160, 194, 227, 262, 267, 268, 275, 318, 343]}, "(0, ζ, 0)": {"ζ = 0": [0, 0, 0, 53, 53, 73, 74, 91, 93, 121, 137, 143, 148, 151, 152, 173, 187, 229, 253, 268, 271, 276, 324, 333], "ζ = 1/4*": [32, 34, 52, 53, 58, 74, 75, 90, 90, 120, 130, 143, 148, 152, 153, 168, 188, 227, 257, 268, 269, 275, 324, 333], "ζ = 1/2*": [44, 54, 57, 58, 68, 77, 84, 87, 104, 117, 121, 142, 143, 150, 155, 160, 190, 225, 264, 265, 269, 274, 324, 335], "ζ = 3/4*": [46, 52, 55, 58, 63, 72, 79, 80, 113, 114, 130, 141, 143, 147, 156, 159, 193, 226, 261, 267, 270, 273, 321, 339], "ζ = 1": [44, 47, 50, 52, 64, 70, 74, 77, 109, 112, 136, 139, 146, 147, 158, 160, 194, 227, 262, 267, 268, 275, 318, 343]}, "(0, 0, ζ)": {"ζ = 0": [0, 0, 0, 53, 53, 73, 73, 91, 93, 122, 135, 144, 145, 152, 152, 173, 187, 230, 255, 265, 274, 283, 312, 334], "ζ = 1/8*": [16, 20, 31, 54, 55, 71, 74, 90, 93, 122, 134, 142, 144, 151, 154, 173, 188, 229, 256, 265, 274, 283, 312, 334], "ζ = 1/4*": [31, 37, 53, 57, 63, 70, 73, 88, 92, 122, 131, 139, 142, 149, 157, 172, 189, 226, 256, 266, 274, 282, 314, 334], "ζ = 3/8*": [41, 50, 53, 62, 70, 73, 85, 87, 92, 119, 126, 136, 141, 147, 158, 172, 189, 223, 256, 267, 275, 281, 316, 334], "ζ = 1/2": [46, 50, 59, 60, 69, 75, 87, 88, 104, 110, 125, 134, 141, 146, 159, 172, 189, 221, 257, 267, 276, 281, 316, 334]}}, "density_of_states": {"bin_width_cm-1": 20, "percent_of_modes": [0, 2, 15, 11, 7, 4, 8, 16, 4, 4, 0, 4, 2, 14, 0, 3, 5, 1]}, "mean_frequency_cm-1": 156, "mean_frequency_by_element_cm-1": {"Cu": 114, "Cd": 94, "Ge": 185, "Te": 115, "S": 255}, "debye_temperature_of_the_mean_frequency_K": 299, "widest_gap_cm-1": 28, "branch_groups": [{"branches": 16, "range_cm-1": [0, 175], "kinetic_energy_percent": {"Cu": 35, "Te": 34, "Cd": 18}}, {"branches": 1, "range_cm-1": [187, 194], "kinetic_energy_percent": {"Ge": 45, "Te": 33, "S": 14}}, {"branches": 1, "range_cm-1": [221, 230], "kinetic_energy_percent": {"Ge": 64, "Te": 25}}, {"branches": 4, "range_cm-1": [253, 284], "kinetic_energy_percent": {"S": 85}}, {"branches": 1, "range_cm-1": [312, 325], "kinetic_energy_percent": {"S": 79, "Ge": 20}}, {"branches": 1, "range_cm-1": [333, 345], "kinetic_energy_percent": {"S": 72, "Ge": 27}}], "zero_point_energy_meV_per_atom": 29.0, "vibrational_free_energy_meV_per_atom": {"50 K": 28, "100 K": 23, "200 K": 0, "298 K": -34, "600 K": -181, "1000 K": -435}, "vibrational_entropy_J_per_K_mol_atoms": {"50 K": 5.8, "100 K": 14.8, "200 K": 28.4, "298 K": 37.5, "600 K": 54.4, "1000 K": 67.0}, "isochoric_heat_capacity_J_per_K_mol_atoms": {"50 K": 9.4, "100 K": 16.6, "200 K": 22.0, "298 K": 23.5, "600 K": 24.6, "1000 K": 24.8}, "isochoric_specific_heat_at_298_K_J_per_g_K": 0.298, "mean_on_site_force_constant_N_per_m": {"Cu": 59, "Cd": 79, "Ge": 179, "Te": 122, "S": 134}, "rms_displacement_along_one_axis_at_298_K_Å": {"Cu": 0.132, "Cd": 0.126, "Ge": 0.095, "Te": 0.102, "S": 0.102}, "rms_displacement_along_one_axis_at_0_K_Å": {"Cu": 0.054, "Cd": 0.046, "Ge": 0.042, "Te": 0.039, "S": 0.051}, "rms_displacement_by_axis_at_298_K_Å": {"Cu": {"a": 0.131, "b": 0.131, "c": 0.132}, "Cd": {"a": 0.131, "b": 0.124, "c": 0.123}, "Ge": {"a": 0.093, "b": 0.096, "c": 0.098}, "Te": {"a": 0.106, "b": 0.103, "c": 0.102}, "S": {"a": 0.099, "b": 0.102, "c": 0.103}}}, "ground_state": {"method": "r²SCAN", "program": "dft", "energy_above_hull_meV_per_atom": 41, "magnetic_order": "none"}, "notes_on_the_results": {"notes": ["For the interpolation, each force constant, apart from the dipoles' part, which is summed by Ewald's method, is shared among its pair's periodic images, with weights that fall as the seventh power of their distance, and the shares are then adjusted to meet Born and Huang's conditions of rotational invariance and zero stress. That leaves the modes at the superlattice's own wavevectors as they were calculated.", "The zone's boundary is listed only where a wave doubles the cell. The softest mode there has 40% of its kinetic energy on Te and 39% on Cd. Cd moves furthest.", "The dispersion's lines are in the reciprocal axes of the conventional cell, and run from Γ up to the wave that doubles the primitive cell. A point with * is interpolated, which is least sure for the lowest branches, and can make a real mode imaginary, or an imaginary one real. At ζ = 0 the longitudinal modes have their shift for that direction."]}, "run_times": {"this_property": ["r²SCAN single point (8 atoms, 288 k-points): 46 s on 4 vCPUs (AMD EPYC).", "r²SCAN single point, 113 runs: from 16 s (8 atoms, 288 k-points) to 89 s (16 atoms, 144 k-points) on 16 vCPUs, summing to 64 min.", "r²SCAN DFPT permittivity and Born charges with their ground state (8 atoms, 200 k-points, further k-points of its own for the field's response): 2.2 min on 16 vCPUs (AMD EPYC).", "phonopy, phonon spectrum and thermal properties from given force constants (8 atoms): 3 s on 4 vCPUs (AMD EPYC).", "phonopy, phonon spectrum and thermal properties from given force constants (8 atoms): 15 s on 1 vCPU (Intel Xeon).", "phonopy, phonon density of states from given force constants (8 atoms): 6 s on 1 vCPU (Intel Xeon).", "phonopy, phonon dispersion from given force constants (8 atoms): 1 s on 1 vCPU (Intel Xeon).", "Together these used 18 vCPU-hours."]}}